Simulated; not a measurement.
{"formula": "MnFeAs", "space_group": "P-62m", "property": "magnetic moments under pressure", "method": {"name": "r²SCAN, from cells of slightly less and more volume with the shape and atoms relaxed, at 0 K", "program": "dft", "known_error": "In our tests of r²SCAN on three strongly magnetic metals, the net moment's fall with pressure was within 12% of the measured one in two of them, but three times too small in YFe₂, and in 29 crystals whose d ln m/d ln V was 1 or more, another meta-GGA found no magnetic order in half, and typically differed by a factor of two in the rest."}, "notes": ["r²SCAN can give V, Cr or Mn moments that are too large, or that the real metal lacks, and may then make it far too soft. In one test, on ten metals in which a third or more of the atoms were of those elements and had at least 1 μB, three bulk moduli were 24 to 43% below the measured ones, and the rest within 18%.", "The remaining notes are on the crystal's structure and ground state.", "A real form can lie above another if it is made at high pressure or temperature. DFT can also misrank two forms, as r²SCAN puts rutile above anatase, and hcp Co above bcc.", "r²SCAN puts the magnetic metals Cr, Fe and Co too low in energy beside many of their compounds, so one that has been made can seem unstable, most of all where that element is among its competing phases.", "r²SCAN can give a metal moments that are too large, or that the real one lacks, and can choose the wrong order.", "r²SCAN's large moments on Mn made several metals' volumes over 5% too large in our tests."], "caution": "The crystal's structure or ground state is in some doubt; see the notes after the results.", "values": {"log_moment_slope_with_log_volume": 0.92, "hydrostatic_bulk_modulus_GPa": 84.4}, "structure": {"cell": {"a": 6.273, "c": 3.738}, "sites": [["Mn", "3f", 0.4062, 0, 0], ["Fe", "3g", 0.7568, 0, 0.5], ["As", "1a", 0, 0, 0], ["As", "2d", "1/3", "2/3", 0.5]], "relaxed_in": "r²SCAN", "starting_structure": "a measured one from the Crystallography Open Database"}, "ground_state": {"method": "r²SCAN", "program": "dft", "energy_above_hull_meV_per_atom": 91, "magnetic_order": "antiferromagnetic"}, "notes_on_the_results": {"notes": ["With 2% less and more volume (steps of 0.02 in ln V), and the shape and atoms relaxed, in the same magnetic order, the pressure changes by +1.76 and −1.62 GPa, which is a bulk modulus of 84.4 GPa. Each 1% of volume changes a by 0.30% and c by 0.40%.", "The integral of the spin density's size, which is 2.23 μB per atom, changes by −1.89% when squeezed and by +1.79% when stretched, so d ln m/d ln V is 0.92.", "The remaining notes are on the crystal's structure and ground state.", "Its volume ends 6% larger than in the measured structure from which it began, which is beyond the usual error.", "Another structure of this formula, one from the Materials Project in space group P4/nmm, lies 84 meV per atom below the crystal.", "A non-collinear magnetic order, of which none was calculated, is likely to be lower.", "In its magnetic order, a distortion strains the crystal by up to 1.0% and shifts atoms by up to 0.10 Å, which is averaged out in the structure that is given."]}, "run_times": {"this_property": ["r²SCAN relaxation in a fixed cell, 8 runs (18 atoms, 352 k-points, spin-polarised): from 70 s (2 steps) to 2.5 min (5 steps) on 16 vCPUs (AMD EPYC), summing to 14 min."]}}